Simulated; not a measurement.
{"formula": "Ti5Si3B", "space_group": "P6_3/mcm", "property": "surface energy and work function", "of": {"face": "(1 0 -1 0)", "termination": "Si, with Ti at 0.43 Å beneath it as cut"}, "method": {"name": "r²SCAN on a slab", "program": "dft", "known_error": "In our r²SCAN tests, work functions were 0.2 eV too low on average and up to 0.7 (37 faces of 16 crystals), and five elements' mean surface energies within 21% of measurement; compounds' are untested."}, "notes": ["The surface stress is rough: in our test on one face of a metal, it went from 0.8 to 1.9 N/m with the mesh and the thickness.", "The cut breaks 31.1 Ti–Si (2.63 to 2.68 Å) and 20.8 Ti–Ti (3.17 Å) bonds per nm², for the two new faces together.", "The slab is bare and stoichiometric. A learned potential (PET-OMat) chose its cut and starting positions, from which r²SCAN relaxed it. A reconstruction may have been missed, and no other thickness was tried."], "structure": {"cell": {"a": 7.519, "c": 5.126}, "sites": [["Ti", "4d", "1/3", "2/3", 0], ["Ti", "6g", 0.2449, 0, 0.25], ["Si", "6g", 0.6012, 0, 0.25], ["B", "2b", 0, 0, 0]], "relaxed_in": "r²SCAN", "starting_structure": "a calculated one from the Open Quantum Materials Database", "slab": {"atoms": 36, "thickness_A": 13.0, "surface_cell": {"a": 5.13, "b": 7.52, "gamma": 90.0}}}, "values": {"surface_energy_J_per_m2": 2.08, "work_function_eV": 4.64, "tensile_surface_stress_averaged_over_directions_N_per_m": 2.6, "outer_atoms_move_out_from_slab_middle_A": {"Si": -0.05}}, "ground_state": {"method": "r²SCAN", "program": "dft", "energy_above_hull_meV_per_atom": 33, "magnetic_order": "none"}, "run_times": {"this_property": ["The learned potential PET-OMat, first guess at the structure, which DFT may not use (18 atoms): 8 s on 4 vCPUs (AMD EPYC).", "The learned potential PET-OMat, screening and relaxations of candidate slabs, 3 runs (at most 112 atoms): from 85 s (1 face) to 5.0 min (12 faces) on 16 vCPUs (AMD EPYC), summing to 8.8 min.", "r²SCAN relaxation in a fixed cell (36 atoms, 40 k-points, cell with vacuum, 4 steps): 96 s on 4 vCPUs (Intel Xeon Platinum 8375C).", "r²SCAN relaxation in a fixed cell, 4 runs (cell with vacuum): from 15 s (36 atoms, 25 k-points, 5 steps) to 4.3 min (108 atoms, 12 k-points, 9 steps) on 16 vCPUs, summing to 7.4 min.", "r²SCAN single point, 2 runs: 65 s (36 atoms, 88 k-points, cell with vacuum) and 67 s (18 atoms, 880 k-points) on 4 vCPUs (Intel Xeon 6975P-C).", "r²SCAN single point, 8 runs: from 11 s (18 atoms, 832 k-points) to 5.6 min (54 atoms, 48 k-points, cell with vacuum) on 16 vCPUs (Intel Xeon), summing to 14 min.", "Together these used 8.3 vCPU-hours.", "These runs were for 5 cuts of its faces together."]}}